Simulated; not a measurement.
{"formula": "KNiUS3", "space_group": "Cmcm", "property": "Bader charges", "method": {"name": "r²SCAN, with Bader's analysis of the density", "program": "our DFT code", "known_error": "In our tests on over 100 crystals, our DFT code's and VASP's mean charges of an element differed by 0.01 e in the median, and by about 0.3 e at most, in perchlorates, where our DFT code's match a calculation with all the electrons."}, "notes": ["A Bader charge is not an oxidation state: in a salt it's usually smaller, and in an alloy it also counts how the atoms share the space.", "Our own script averages the atoms' charges, and gives any maximum of the density on a bond between two like atoms of a non-metal or metalloid to those atoms.", "Electrons between the atoms, as in an electride, count as an atom's unless the density has a maximum there.", "The values leave out spin–orbit coupling.", "The remaining notes are on the crystal's structure and ground state.", "A partly filled 5f shell has several states in r²SCAN, and a calculation can end in one that is up to 0.1 eV per atom above the lowest, with another gap and another ranking of the magnetic orders.", "The ground state's moments on uranium are the spins alone, without the orbital moments that spin–orbit coupling brings. The real moments on uranium, and their order, may be quite different, or they may vanish.", "r²SCAN puts the filled 5f levels of uranium too high and the empty ones too low, which can close a gap, and then makes its magnetic order unreliable.", "Without a U, r²SCAN can turn an insulating sulfide or selenide with moments into a metal, as r²SCAN did GaV₄S₈ in our tests, though most such metals had no gap in HSE06 either.", "r²SCAN can give a metal moments that are too large, or that the real one lacks, and can choose the wrong order."], "caution": "The crystal's structure or ground state is in some doubt; see the notes after the results.", "structure": {"cell": {"a": 3.902, "b": 13.905, "c": 10.216}, "sites": [["K", "4c", 0, 0.2579, 0.25], ["Ni", "4c", 0, 0.5296, 0.25], ["U", "4a", 0, 0, 0], ["S", "4c", 0, 0.9429, 0.25], ["S", "8f", 0, 0.3768, 0.5687]], "relaxed_in": "r²SCAN", "starting_structure": "a calculated one from the Open Quantum Materials Database"}, "values": {"mean_charges_e": {"K": 0.84, "Ni": 0.4, "U": 2.03, "S": -1.09}, "mean_basin_volumes_Å3": {"K": 21.0, "Ni": 12.9, "U": 18.9, "S": 28.6}}, "ground_state": {"method": "r²SCAN", "program": "our DFT code", "energy_above_hull_meV_per_atom": 0, "magnetic_order": "ferrimagnetic", "kind_of_order_is_decided_in_this_method": false}, "notes_on_the_results": {"notes": ["The remaining notes are on the crystal's structure and ground state.", "The magnetic order is undecided, since the lowest states are too close to rank with confidence."]}, "run_times": {"this_property": ["Our DFT code, r²SCAN single point with Bader charges (12 atoms, 432 k-points, spin-polarised): 2.8 min on 16 vCPUs (Intel Xeon)."]}}